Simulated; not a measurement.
{"formula": "MgCrF6", "space_group": "R-3", "property": "dielectric response", "method": {"name": "PBEsol+U (U = 2.8 eV on Cr) perturbation theory, at 0 K, in its magnetic order", "program": "dft", "known_error": "In our tests of PBEsol on magnetic insulators, nearly all with a U, the electronic permittivity was typically 17% above the measured one (17 crystals, whose mean errors ran from 5 to 40%), and the static one typically 15% off, mostly too high, and at worst by about 43% (19, many measured at room temperature)."}, "notes": ["The indices and the reflectance, at normal incidence, hold well below the gap and above the vibrations, and the polarisability is by Clausius and Mossotti's relation. A single permittivity is a mean over directions, and the single index and the reflectance follow from the mean electronic permittivity. The principal indices are listed lowest first, and the birefringence is their spread.", "Tensors have x along a and y in the plane of a and b, and a Born tensor is that of the atom at its site's listed position, with a row for each direction of the field.", "The listed frequencies are harmonic, at Γ and transverse, with each degenerate set given once. Stability away from Γ wasn't calculated.", "The remaining notes are on the crystal's structure and ground state.", "In our tests on five chlorides and bromides, the gap in r²SCAN with a U was up to 1.5 eV too narrow. We have tested no fluoride, whose gap may be several eV too narrow.", "r²SCAN+U can choose the wrong magnetic order, or give one to a crystal that really has none."], "caution": "Some of these results are doubtful; see the notes after them.", "values": {"static_permittivity": 6.36, "electronic_permittivity": 2.7, "ionic_permittivity": 3.66, "refractive_index": 1.64, "principal_refractive_indices": [1.635, 1.635, 1.655], "birefringence": 0.02, "reflectance_below_the_gap": 0.059, "electronic_polarisability_Å3_per_formula_unit": 8.56, "static_permittivity_tensor": [[6.24, 0, 0], [0, 6.24, 0], [0, 0, 6.58]], "electronic_permittivity_tensor": [[2.67, 0, 0], [0, 2.67, 0], [0, 0, 2.74]], "born_charges_e": [{"site": "Mg", "mean": 2.57, "tensor": [[2.52, -0.44, 0], [0.44, 2.52, 0], [0, 0, 2.67]]}, {"site": "Cr", "mean": 3.96, "tensor": [[3.95, 0.16, 0], [-0.16, 3.95, 0], [0, 0, 3.99]]}, {"site": "F", "mean": -1.09, "tensor": [[-1.13, -0.47, 0.52], [-0.56, -1.02, 0.48], [0.57, 0.47, -1.11]]}], "infrared_active_frequencies_cm-1": [178, 222, 268, 271, 390, 397, 586, 586], "permittivity_that_each_adds": [0.43, 0.27, 0.52, 1.0, 0.15, 0.27, 0.35, 0.68], "other_optical_frequencies_cm-1": [98, 161, 290, 299, 415, 640], "highest_polar_longitudinal_frequency_cm-1": 711}, "structure": {"cell": {"a": 5.018, "c": 13.209}, "sites": [["Mg", "3a", 0, 0, 0], ["Cr", "3b", 0, 0, 0.5], ["F", "18f", 0.0164, 0.3966, 0.2468]], "relaxed_in": "r²SCAN+U (U = 1 eV on Cr)", "starting_structure": "a measured one from the Crystallography Open Database"}, "ground_state": {"method": "r²SCAN+U", "program": "dft", "energy_above_hull_meV_per_atom": 0, "magnetic_order": "ferromagnetic"}, "notes_on_the_results": {"notes": ["Perturbation theory here doesn't take r²SCAN+U with spin, so the crystal was relaxed again in PBEsol+U, with a U of 2.8 eV on Cr. These results are for that crystal, and the structure that is given is the one from which it began. The new cell is 3.4% larger, and its gap on the k-mesh is 0.93 eV.", "Of the 3.66 that the ions add to the mean permittivity, 1.00 comes from the vibration at 271 cm⁻¹ (kinetic energy 47% F, 41% Mg and 12% Cr), 0.68 from that at 586 cm⁻¹ (61% F and 39% Cr) and 0.52 from that at 268 cm⁻¹ (69% F, 16% Mg and 15% Cr). The lowest vibration that adds 0.1 or more is at 178 cm⁻¹ (95% F), and adds 0.43. The polar vibrations' mean frequency, weighted by what each adds and taken over inverse squares, is 284 cm⁻¹.", "The lowest optical vibration's kinetic energy is 100% F, and the highest one's 100% F.", "With so narrow a gap the electronic permittivity can be far off.", "The structure's symmetry forbids piezoelectricity."]}, "run_times": {"this_property": ["PBEsol+U single point, 6 runs (8 atoms, spin-polarised): from 2 s (4×4×4 k-mesh, light settings) to 23 s (8×8×8 k-mesh) on 4 vCPUs (AMD EPYC), summing to 53 s.", "PBEsol+U search for the lowest filling of the orbitals, 2 runs (8 atoms, 3×3×3 k-mesh, spin-polarised, light settings): 2 to 13 s each on 4 vCPUs (AMD EPYC).", "PBEsol+U relaxation (8 atoms, 6×6×6 k-mesh, spin-polarised, 8 steps): 36 s on 4 vCPUs (AMD EPYC).", "PBEsol+U single point with band energies (8 atoms, 432 k-points, bands at 247 k-points, spin-polarised): 12 s on 16 vCPUs (AMD EPYC).", "PBEsol+U single point with band energies (8 atoms, 432 k-points, bands at 28 k-points, spin-polarised): 21 s on 4 vCPUs (AMD EPYC).", "PBEsol+U DFPT Γ-point phonons, permittivity and Born charges with their ground state (8 atoms, 6×6×6 k-mesh, 6×6×6 k-mesh for the field's response in a reduced basis, spin-polarised): 2.8 min on 16 vCPUs (AMD EPYC).", "Together these used 56 vCPU-minutes."]}}